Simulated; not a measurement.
{"material": "amorphous Al₁O₀.₃₃N₀.₇₈ on monolayer WS₂", "family": "amorphous insulators on monolayer channels", "design": {"channel": "WS2", "host": "Al", "guest": null, "share": 0.4, "nitrogen": 0.7}, "what": "one periodic stack of amorphous Al₁O₀.₃₃N₀.₇₈ and monolayer WS₂, with two interfaces", "formula": "Al72W12H8N58O25S24", "method": "A stack is periodic, with one perfect trigonal prismatic sheet of 12 formula units between the two faces of a film of the insulator. The film was melted and quenched alone by the learned potential PET-MAD, with every mass set to 25 u, and four hydrogens on each face, which extra anions balance (two H₂O in an oxide). Restraints kept it within 21 Å, the anions apart, and each hydrogen on an anion near its face. That potential, with D3's dispersion, laid the sheet on the film and set the stack's height. Then r²SCAN+rVV10 relaxed its atoms for up to about eight steps at Γ, and r²SCAN at one other k-point lined up the sheet and the film's middle by the potentials at their atoms. The insulator's edges are medians over 6 cells of the glass alone, which PET-MAD quenched and r²SCAN relaxed. They are from PBE0 with 1/ε∞ of exact exchange, in one snapshot of PET-MAD's zero-point and 300 K vibrations. The sheet is cut from the 2H crystal, as r²SCAN+rVV10 relaxes that. Its edges are the free sheet's in HSE06, each moved as spin–orbit coupling moves r²SCAN's. The code is our DFT code, but for the crystal, the spin–orbit shifts and the glass's ε∞, which are VASP's.", "check_against_measurements": {"summary": "This method failed its check, against 20 barriers for holes by photoemission on MoS₂ and WS₂ of one or more layers. A change of insulator was 1.31 eV off (root mean square), where 0.5 was allowed and predicting no change gives 1.28. The values were 1.0 eV off, and the worst, one each of TiO₂ and ZnO, 2.5 eV. Three changes of channel on silica were 0.95 eV off, against 0.57. Six conduction edges by internal photoemission were from 0.4 eV too low to 1.4 eV too high. These figures are from before hydrogen was tethered to the anions in the melt. The channel's gap, which the barrier for electrons subtracts, is unchecked, as are the density, the permittivity and the bonds.", "properties": {}}, "caveats": ["The barriers rest on the dipoles of the film's faces, which the potential and the assumed amount of hydrogen set, and the standard errors leave that out. The potential feels no long-range field, and nothing keeps a film unpolarised. So a stack's barriers are for the film's middle, between faces whose own can differ by 2 eV. An insulator that is grown on a sheet may meet it quite differently, and its screening of the sheet's gap isn't included.", "A stack has a gap if r²SCAN gives it over 0.3 eV at its one k-point. The others are averaged in, and the mean is unsound if they are the majority.", "By our own rule, a cell is partly crystallised if its cations' strongest Bragg peak is over half a perfect crystal's. Glassy ones have 0.15 to 0.4 of it, and some lie between.", "The hybrid's gaps of these glasses can miss those of real films by about 2 eV either way. Silica's is 9.9 eV against a measured 8.9 (Afanas'ev and Stesmans, 2000).", "The quick quench leaves defects in some films, such as molecules of water, or silicon with under four anions."], "this_stack": {"electron_barrier_ev": 1.269, "hole_barrier_ev": 1.003, "r2scan_gap_at_one_k_point_ev": 1.217}, "mean_of_all_stacks": {"electron_barrier_ev": 1.183, "hole_barrier_ev": 1.091, "percent_with_a_gap": 100.0}, "partly_crystallised": false, "strongest_bragg_peak_of_the_cations": 0.142, "closest_pair_across_without_hydrogen": {"atoms": "S–N", "angstrom": 2.89}, "hydrogens_on_no_anion": 0, "quench_ps": 14.7, "structure_from_learned_potential": {"lattice_angstrom": [[10.97, 0.0, 0.0], [-5.485, 9.5, 0.0], [0.0, 0.0, 26.24]], "sites_fractional": [["W", 0.1737, 0.6743, 0.0549], ["S", 0.8409, 0.3396, 0.9938], ["S", 0.841, 0.3428, 0.1129], ["W", 0.3405, 0.0081, 0.0553], ["S", 0.0101, 0.6764, 0.9938], ["S", 0.0049, 0.6734, 0.1133], ["W", 0.1742, 0.1745, 0.0534], ["S", 0.842, 0.8426, 0.9936], ["S", 0.8394, 0.8394, 0.1132], ["W", 0.3408, 0.5073, 0.0532], ["S", 0.007, 0.174, 0.9938], ["S", 0.0084, 0.1753, 0.1134], ["W", 0.5054, 0.8386, 0.0556], ["S", 0.1744, 0.5093, 0.9941], ["S", 0.1744, 0.5067, 0.1134], ["W", 0.506, 0.3394, 0.0518], ["S", 0.1754, 0.0076, 0.9945], ["S", 0.1727, 0.0084, 0.114], ["W", 0.6737, 0.6765, 0.0522], ["S", 0.3398, 0.3404, 0.9928], ["S", 0.3426, 0.3414, 0.1124], ["W", 0.8418, 0.0073, 0.0544], ["S", 0.506, 0.6756, 0.9937], ["S", 0.5075, 0.6716, 0.1135], ["W", 0.6738, 0.1737, 0.0543], ["S", 0.3407, 0.8421, 0.997], ["S", 0.3396, 0.8408, 0.1154], ["W", 0.843, 0.5082, 0.0521], ["S", 0.5064, 0.171, 0.994], ["S", 0.5089, 0.1777, 0.1134], ["W", 0.0074, 0.8413, 0.0538], ["S", 0.6744, 0.508, 0.9925], ["S", 0.6754, 0.5092, 0.1086], ["W", 0.0077, 0.3409, 0.0535], ["S", 0.6715, 0.002, 0.9969], ["S", 0.6746, 0.0077, 0.1145], ["Al", 0.198, 0.8874, 0.3786], ["N", 0.8218, 0.8902, 0.8554], ["N", 0.4709, 0.5738, 0.6892], ["Al", 0.8428, 0.2605, 0.6106], ["Al", 0.1044, 0.1012, 0.3389], ["Al", 0.5425, 0.2213, 0.7884], ["Al", 0.875, 0.984, 0.6119], ["N", 0.7829, 0.4754, 0.3786], ["N", 0.3684, 0.9357, 0.3501], ["N", 0.2649, 0.2982, 0.6918], ["Al", 0.9698, 0.6452, 0.8198], ["Al", 0.0318, 0.3752, 0.4698], ["Al", 0.0736, 0.2606, 0.5702], ["Al", 0.7179, 0.4184, 0.6525], ["O", 0.0494, 0.8278, 0.6896], ["O", 0.5325, 0.4232, 0.8808], ["N", 0.4716, 0.0291, 0.4562], ["Al", 0.6352, 0.7243, 0.3871], ["O", 0.4317, 0.4182, 0.586], ["O", 0.7957, 0.623, 0.8295], ["Al", 0.0906, 0.9492, 0.6399], ["N", 0.7659, 0.605, 0.6553], ["Al", 0.9673, 0.9518, 0.4182], ["N", 0.7783, 0.7866, 0.741], ["N", 0.1903, 0.7682, 0.2604], ["N", 0.9661, 0.508, 0.4816], ["Al", 0.1306, 0.4042, 0.3515], ["N", 0.6964, 0.1314, 0.8929], ["N", 0.4067, 0.8144, 0.8897], ["Al", 0.5753, 0.9199, 0.6316], ["N", 0.1631, 0.3918, 0.5164], ["O", 0.7068, 0.1039, 0.6413], ["Al", 0.8454, 0.0575, 0.5008], ["Al", 0.5052, 0.0901, 0.3864], ["O", 0.7723, 0.0151, 0.2671], ["O", 0.4503, 0.5412, 0.4996], ["Al", 0.8744, 0.6934, 0.7099], ["N", 0.5287, 0.8433, 0.6992], ["Al", 0.3211, 0.5765, 0.5196], ["Al", 0.6364, 0.744, 0.6911], ["O", 0.8934, 0.2039, 0.4528], ["N", 0.9238, 0.0492, 0.3684], ["Al", 0.5331, 0.2813, 0.259], ["N", 0.5558, 0.1179, 0.7348], ["N", 0.6378, 0.4041, 0.4772], ["N", 0.2247, 0.2889, 0.3559], ["N", 0.3962, 0.1029, 0.2482], ["Al", 0.8425, 0.429, 0.3178], ["N", 0.3244, 0.7389, 0.492], ["N", 0.0866, 0.8442, 0.8214], ["N", 0.2772, 0.534, 0.3117], ["Al", 0.119, 0.2395, 0.861], ["N", 0.8864, 0.1268, 0.5659], ["Al", 0.1547, 0.543, 0.6172], ["N", 0.9676, 0.8876, 0.5843], ["Al", 0.8404, 0.3047, 0.8586], ["Al", 0.1532, 0.1231, 0.7194], ["N", 0.2589, 0.0426, 0.7474], ["Al", 0.4613, 0.576, 0.6185], ["N", 0.8404, 0.3683, 0.6827], ["N", 0.8469, 0.6109, 0.2874], ["Al", 0.9497, 0.2038, 0.7766], ["Al", 0.3863, 0.4527, 0.3299], ["Al", 0.0328, 0.7672, 0.2813], ["Al", 0.5948, 0.972, 0.7527], ["N", 0.4683, 0.8372, 0.2764], ["N", 0.9338, 0.2029, 0.8459], ["N", 0.0163, 0.9498, 0.2861], ["O", 0.8239, 0.7697, 0.4006], ["Al", 0.4292, 0.4543, 0.8369], ["Al", 0.7608, 0.1588, 0.298], ["O", 0.6797, 0.7983, 0.3242], ["O", 0.6163, 0.4205, 0.2118], ["Al", 0.2485, 0.0371, 0.8228], ["Al", 0.732, 0.1892, 0.7028], ["Al", 0.1267, 0.8372, 0.7507], ["N", 0.7887, 0.3805, 0.5824], ["N", 0.1074, 0.6518, 0.579], ["Al", 0.2861, 0.678, 0.2774], ["Al", 0.847, 0.1603, 0.3866], ["Al", 0.8026, 0.7157, 0.5983], ["N", 0.3516, 0.2727, 0.4693], ["Al", 0.0947, 0.0103, 0.5372], ["Al", 0.4488, 0.7469, 0.832], ["N", 0.0019, 0.5051, 0.8519], ["N", 0.1564, 0.1001, 0.8649], ["Al", 0.654, 0.4514, 0.8342], ["N", 0.7924, 0.0856, 0.7396], ["N", 0.93, 0.3133, 0.3356], ["N", 0.5931, 0.9339, 0.8191], ["N", 0.98, 0.633, 0.7503], ["O", 0.0458, 0.7537, 0.3505], ["Al", 0.8636, 0.6617, 0.3586], ["Al", 0.2965, 0.2086, 0.4049], ["N", 0.4764, 0.2359, 0.3897], ["N", 0.5115, 0.3821, 0.7809], ["Al", 0.5191, 0.8801, 0.4627], ["Al", 0.0004, 0.9357, 0.8532], ["Al", 0.879, 0.9799, 0.7268], ["Al", 0.5879, 0.41, 0.3639], ["Al", 0.2983, 0.9006, 0.4819], ["Al", 0.512, 0.9969, 0.8688], ["N", 0.5174, 0.3087, 0.6679], ["N", 0.5291, 0.5327, 0.3908], ["O", 0.7156, 0.3303, 0.821], ["O", 0.7865, 0.5972, 0.5486], ["Al", 0.9322, 0.5528, 0.5527], ["Al", 0.3094, 0.3353, 0.527], ["Al", 0.5034, 0.4586, 0.456], ["O", 0.6822, 0.9247, 0.4846], ["Al", 0.6528, 0.3952, 0.5475], ["N", 0.2898, 0.0625, 0.6375], ["Al", 0.3636, 0.6756, 0.7173], ["O", 0.2399, 0.9721, 0.5289], ["N", 0.1879, 0.5689, 0.6843], ["N", 0.1911, 0.1875, 0.5701], ["N", 0.7113, 0.2859, 0.2728], ["Al", 0.487, 0.2119, 0.4745], ["O", 0.1626, 0.798, 0.438], ["Al", 0.3853, 0.0533, 0.5802], ["Al", 0.1668, 0.5016, 0.8102], ["O", 0.0456, 0.3524, 0.621], ["Al", 0.6209, 0.8248, 0.259], ["N", 0.4341, 0.1046, 0.8435], ["O", 0.5404, 0.645, 0.8249], ["Al", 0.338, 0.2571, 0.6284], ["N", 0.6616, 0.0786, 0.3594], ["O", 0.5259, 0.8, 0.4022], ["N", 0.1522, 0.0218, 0.3934], ["O", 0.4971, 0.2149, 0.5464], ["Al", 0.8041, 0.4626, 0.4471], ["Al", 0.8498, 0.9451, 0.3106], ["O", 0.6551, 0.7047, 0.2306], ["N", 0.3385, 0.6178, 0.5882], ["N", 0.2488, 0.4154, 0.8454], ["N", 0.3087, 0.668, 0.7835], ["Al", 0.3557, 0.9354, 0.276], ["Al", 0.1684, 0.3936, 0.6996], ["O", 0.0289, 0.0949, 0.7678], ["Al", 0.1455, 0.6335, 0.4516], ["N", 0.4451, 0.9287, 0.5892], ["N", 0.0572, 0.3815, 0.7548], ["Al", 0.4106, 0.1169, 0.6961], ["O", 0.1318, 0.485, 0.4148], ["N", 0.6884, 0.8141, 0.6213], ["O", 0.9782, 0.0035, 0.4832], ["Al", 0.672, 0.5675, 0.2562], ["Al", 0.7265, 0.742, 0.8128], ["Al", 0.7665, 0.0212, 0.8562], ["Al", 0.0027, 0.4966, 0.718], ["Al", 0.3009, 0.7622, 0.5708], ["N", 0.5286, 0.4244, 0.2986], ["Al", 0.512, 0.8874, 0.3459], ["Al", 0.4636, 0.4082, 0.7144], ["N", 0.9957, 0.0389, 0.67], ["H", 0.3434, 0.0883, 0.2147], ["H", 0.0314, 0.9875, 0.2495], ["H", 0.6394, 0.4287, 0.1758], ["H", 0.7539, 0.3212, 0.2373], ["H", 0.71, 0.1394, 0.9311], ["H", 0.3203, 0.7646, 0.9117], ["H", 0.4468, 0.1748, 0.8718], ["H", 0.0494, 0.5407, 0.8866]]}, "structure_after_r2scan": {"lattice_angstrom": [[10.97, 0.0, 0.0], [-5.485, 9.5, 0.0], [0.0, 0.0, 26.24]], "sites_fractional": [["W", 0.242, 0.7133, 0.0548], ["S", 0.9065, 0.3763, 0.9942], ["S", 0.9082, 0.3801, 0.1141], ["W", 0.4075, 0.0453, 0.0563], ["S", 0.0763, 0.7136, 0.9941], ["S", 0.0736, 0.711, 0.1141], ["W", 0.2414, 0.2128, 0.0544], ["S", 0.9095, 0.8804, 0.9946], ["S", 0.9075, 0.8772, 0.1147], ["W", 0.4076, 0.5455, 0.0537], ["S", 0.0744, 0.2118, 0.9946], ["S", 0.0758, 0.2137, 0.1148], ["W", 0.5731, 0.8776, 0.0557], ["S", 0.2409, 0.5466, 0.9942], ["S", 0.2416, 0.5457, 0.1142], ["W", 0.5739, 0.3798, 0.0541], ["S", 0.2426, 0.0456, 0.9952], ["S", 0.2394, 0.0456, 0.115], ["W", 0.7409, 0.7137, 0.0537], ["S", 0.4071, 0.3784, 0.9939], ["S", 0.4074, 0.3798, 0.1139], ["W", 0.9096, 0.0453, 0.0556], ["S", 0.5734, 0.7136, 0.9939], ["S", 0.5735, 0.7102, 0.1141], ["W", 0.7409, 0.2117, 0.0552], ["S", 0.4094, 0.8815, 0.9964], ["S", 0.4069, 0.8778, 0.1161], ["W", 0.9089, 0.5457, 0.0533], ["S", 0.5726, 0.2114, 0.9957], ["S", 0.5755, 0.2139, 0.1148], ["W", 0.0746, 0.8786, 0.0546], ["S", 0.7407, 0.546, 0.9936], ["S", 0.7447, 0.5489, 0.1122], ["W", 0.0746, 0.3789, 0.0544], ["S", 0.7422, 0.0423, 0.9973], ["S", 0.7416, 0.0452, 0.1155], ["Al", 0.1852, 0.8802, 0.3782], ["N", 0.8045, 0.8786, 0.8567], ["N", 0.4554, 0.5649, 0.6898], ["Al", 0.8288, 0.2536, 0.6127], ["Al", 0.0918, 0.0951, 0.3385], ["Al", 0.5234, 0.2097, 0.7887], ["Al", 0.8595, 0.9751, 0.6124], ["N", 0.7714, 0.4693, 0.3779], ["N", 0.355, 0.9278, 0.3495], ["N", 0.2474, 0.2891, 0.6909], ["Al", 0.9522, 0.6345, 0.8195], ["Al", 0.0181, 0.3684, 0.4703], ["Al", 0.0598, 0.2523, 0.5705], ["Al", 0.7004, 0.4078, 0.6526], ["O", 0.0323, 0.8179, 0.6895], ["O", 0.5186, 0.4158, 0.8813], ["N", 0.4575, 0.0218, 0.4557], ["Al", 0.621, 0.7175, 0.3875], ["O", 0.414, 0.4092, 0.5864], ["O", 0.778, 0.6124, 0.8288], ["Al", 0.0741, 0.9387, 0.6402], ["N", 0.7524, 0.5947, 0.6544], ["Al", 0.9554, 0.9465, 0.4181], ["N", 0.7618, 0.7771, 0.7411], ["N", 0.178, 0.7626, 0.2596], ["N", 0.9537, 0.5017, 0.4814], ["Al", 0.1182, 0.398, 0.3514], ["N", 0.6775, 0.1204, 0.8928], ["N", 0.3871, 0.8028, 0.8902], ["Al", 0.5599, 0.9109, 0.6315], ["N", 0.1494, 0.3842, 0.5167], ["O", 0.6907, 0.0945, 0.6415], ["Al", 0.8323, 0.0509, 0.5011], ["Al", 0.4914, 0.0827, 0.3858], ["O", 0.7598, 0.0088, 0.2671], ["O", 0.4363, 0.5321, 0.499], ["Al", 0.8569, 0.6833, 0.7098], ["N", 0.5105, 0.8332, 0.6988], ["Al", 0.3085, 0.5683, 0.5197], ["Al", 0.6192, 0.736, 0.6917], ["O", 0.8792, 0.1976, 0.4528], ["N", 0.9119, 0.0437, 0.3684], ["Al", 0.5216, 0.2765, 0.2583], ["N", 0.5383, 0.1079, 0.7348], ["N", 0.6246, 0.3938, 0.4762], ["N", 0.2124, 0.2828, 0.3551], ["N", 0.3853, 0.0974, 0.2479], ["Al", 0.8321, 0.4239, 0.3171], ["N", 0.3112, 0.7312, 0.4917], ["N", 0.0688, 0.8337, 0.8212], ["N", 0.2647, 0.5276, 0.3111], ["Al", 0.1016, 0.2276, 0.8597], ["N", 0.8723, 0.1195, 0.5663], ["Al", 0.1416, 0.5371, 0.6172], ["N", 0.9516, 0.8785, 0.584], ["Al", 0.8232, 0.2944, 0.858], ["Al", 0.1368, 0.1149, 0.7197], ["N", 0.2405, 0.0319, 0.7474], ["Al", 0.4453, 0.5661, 0.6193], ["N", 0.8253, 0.3564, 0.6812], ["N", 0.8354, 0.6041, 0.2866], ["Al", 0.9318, 0.1943, 0.7766], ["Al", 0.3743, 0.447, 0.3294], ["Al", 0.0202, 0.7616, 0.2804], ["Al", 0.5765, 0.961, 0.7527], ["N", 0.4555, 0.8312, 0.2759], ["N", 0.9159, 0.192, 0.8459], ["N", 0.0027, 0.9438, 0.2858], ["O", 0.8114, 0.764, 0.3999], ["Al", 0.4128, 0.4443, 0.8374], ["Al", 0.7484, 0.1527, 0.2976], ["O", 0.6649, 0.7941, 0.3248], ["O", 0.6024, 0.4159, 0.21], ["Al", 0.2298, 0.0256, 0.8228], ["Al", 0.7145, 0.1788, 0.7033], ["Al", 0.1091, 0.8269, 0.7506], ["N", 0.7765, 0.3713, 0.5813], ["N", 0.0943, 0.6445, 0.5783], ["Al", 0.2734, 0.6721, 0.277], ["Al", 0.8339, 0.1538, 0.3864], ["Al", 0.7858, 0.7063, 0.5982], ["N", 0.3386, 0.2652, 0.4687], ["Al", 0.0798, 0.0017, 0.5375], ["Al", 0.4303, 0.7357, 0.8321], ["N", 0.9833, 0.4932, 0.8514], ["N", 0.1394, 0.0886, 0.8662], ["Al", 0.6371, 0.441, 0.8338], ["N", 0.7746, 0.0748, 0.7398], ["N", 0.9172, 0.3066, 0.3352], ["N", 0.5762, 0.9224, 0.8192], ["N", 0.9624, 0.6229, 0.75], ["O", 0.0331, 0.7483, 0.3493], ["Al", 0.8512, 0.6553, 0.3579], ["Al", 0.285, 0.2022, 0.4041], ["N", 0.4638, 0.2291, 0.3881], ["N", 0.4925, 0.3702, 0.7814], ["Al", 0.5047, 0.8725, 0.463], ["Al", 0.9832, 0.9242, 0.8542], ["Al", 0.8629, 0.9705, 0.7273], ["Al", 0.576, 0.4035, 0.3631], ["Al", 0.2843, 0.8931, 0.4818], ["Al", 0.4943, 0.9855, 0.8682], ["N", 0.4996, 0.2982, 0.6679], ["N", 0.517, 0.5255, 0.3902], ["O", 0.6971, 0.3189, 0.8207], ["O", 0.7713, 0.5878, 0.548], ["Al", 0.9182, 0.545, 0.5529], ["Al", 0.2958, 0.3268, 0.5271], ["Al", 0.4906, 0.4504, 0.4555], ["O", 0.6706, 0.9182, 0.4828], ["Al", 0.6411, 0.3862, 0.5466], ["N", 0.2739, 0.0523, 0.637], ["Al", 0.3461, 0.6638, 0.7175], ["O", 0.2256, 0.9653, 0.5281], ["N", 0.1715, 0.5604, 0.6842], ["N", 0.1764, 0.1785, 0.5696], ["N", 0.6996, 0.2805, 0.2721], ["Al", 0.4723, 0.2028, 0.4748], ["O", 0.1495, 0.7897, 0.4374], ["Al", 0.3713, 0.0453, 0.5802], ["Al", 0.1497, 0.4903, 0.8094], ["O", 0.0361, 0.3437, 0.6225], ["Al", 0.6093, 0.8203, 0.2592], ["N", 0.4148, 0.0918, 0.8433], ["O", 0.5229, 0.6351, 0.825], ["Al", 0.3212, 0.2473, 0.6282], ["N", 0.6487, 0.0722, 0.3588], ["O", 0.5108, 0.7924, 0.4021], ["N", 0.1397, 0.0156, 0.3928], ["O", 0.483, 0.2073, 0.5462], ["Al", 0.792, 0.4556, 0.4466], ["Al", 0.8365, 0.9387, 0.3109], ["O", 0.6465, 0.702, 0.2312], ["N", 0.3254, 0.6109, 0.5882], ["N", 0.2315, 0.4043, 0.8453], ["N", 0.2907, 0.6588, 0.7836], ["Al", 0.3438, 0.929, 0.2755], ["Al", 0.1453, 0.3802, 0.6964], ["O", 0.0131, 0.0876, 0.768], ["Al", 0.1333, 0.6261, 0.452], ["N", 0.433, 0.9216, 0.5874], ["N", 0.0399, 0.3707, 0.7538], ["Al", 0.3931, 0.1065, 0.6963], ["O", 0.1194, 0.478, 0.4149], ["N", 0.6731, 0.8056, 0.6213], ["O", 0.9648, 0.9971, 0.483], ["Al", 0.6612, 0.5624, 0.2553], ["Al", 0.7093, 0.7319, 0.8133], ["Al", 0.7496, 0.01, 0.8564], ["Al", 0.9865, 0.4876, 0.7177], ["Al", 0.2876, 0.7545, 0.5703], ["N", 0.5171, 0.4196, 0.2975], ["Al", 0.4997, 0.8805, 0.3455], ["Al", 0.4452, 0.3974, 0.7146], ["N", 0.9793, 0.0288, 0.6702], ["H", 0.3265, 0.0827, 0.2161], ["H", 0.0162, 0.9809, 0.2492], ["H", 0.645, 0.4191, 0.1775], ["H", 0.7431, 0.3147, 0.2367], ["H", 0.6885, 0.1308, 0.931], ["H", 0.2936, 0.7569, 0.9087], ["H", 0.4274, 0.1616, 0.8719], ["H", 0.0318, 0.5286, 0.8859]]}, "definitions": "The barrier for holes is the channel's valence edge less the insulator's, and that for electrons is the insulator's conduction edge less the channel's. By our own rule, the glass's valence edge passes over one filled level for every 20 anions, which in oxides usually puts it 0.2 to 0.7 eV under the highest, and with nitrogen can put it further. Its conduction edge passes over up to as many empty levels that are spread over fewer than ten atoms.", "run_times": ["r²SCAN and HSE06 on the channel in our DFT code, 2 runs (3 to 12 atoms): 22 to 28 s each on 16 vCPUs (AMD EPYC, Intel Xeon).", "melt, quench and vibrations of the glass with PET-MAD, 6 runs (135 atoms): 2,981 to 3,969 s each on 4 vCPUs (AMD EPYC).", "r²SCAN relaxation of the glass in our DFT code, 6 runs (135 atoms): 101 to 313 s each on 16 vCPUs (AMD EPYC, Intel Xeon).", "levels of the glass in our DFT code, once with HSE06 and twice with dielectric-dependent PBE0, 6 runs (135 atoms): 125 to 267 s each on 16 vCPUs (AMD EPYC).", "melt and quench of the film with PET-MAD, 16 runs (163 atoms): 945 to 3,179 s each on 4 vCPUs (AMD EPYC, Intel Xeon).", "relaxation of the sheet on the film with PET-MAD and D3, 16 runs (199 atoms): 283 to 2,265 s each on 4 vCPUs (AMD EPYC, Intel Xeon).", "r²SCAN+rVV10 relaxation of the stack in our DFT code, 16 runs (199 atoms): 60 to 195 s each on 16 vCPUs (AMD EPYC, Intel Xeon)."]}